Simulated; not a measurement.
{"formula": "Ga7AlO12", "space_group": "P-1", "property": "point defect", "of": {"defect": "Si on Ga's site", "site": ["Ga", "2i", 0.0935, 0.0899, 0.7048]}, "method": {"name": "r²SCAN supercell at one k-point, searched from several starting structures in PBEsol, corrected for its size, and set against HSE06's band edges", "program": "VASP 6.6.1, with our DFT code for the band edges and the permittivity, and pydefect 0.10.1 for the correction", "known_error": "Twenty donors' levels were 0.15 eV from measured ones on average, but the seven deeper than 0.1 eV were 0.4 off and the worst 1.4; formation energies were 0.5 eV off for Schottky and Frenkel pairs, nearly all in halides, and a like calculation of neutral oxygen vacancies was 0.8 eV off."}, "notes": ["The remaining notes are on the crystal's structure and ground state.", "The gap in r²SCAN is typically 20 to 30% too narrow, by our tests."], "caution": "Some of these results are doubtful; see the notes after them.", "values": {"host_band_gap_eV": 4.38, "stable_charges": [1, 0], "transition_levels": [{"charges": "+1/0", "above_valence_band_eV": 4.34, "below_conduction_band_eV": 0.03, "kind": "shallow donor"}], "formation_energy_with_fermi_level_at_valence_band_top_eV": {"+1": -3.15, "0": 1.2}, "formation_energy_with_fermi_level_in_mid_gap_eV": -0.96, "growth_for_these_energies": {"favours_the_defect": "most", "chemical_potentials_from_elements_at_0_K_eV": {"Si": -2.4, "Ga": -0.18}, "in_equilibrium_with": ["solid Ga₂O₃ from the Materials Project", "solid GaO from our own calculations", "solid Al₂SiO₅ from the Materials Project"]}}, "structure": {"cell": {"a": 7.48, "b": 7.593, "c": 8.363, "alpha": 72.73, "beta": 75.3, "gamma": 67.4}, "sites": [["Ga", "2i", 0.0273, 0.291, 0.2881], ["Ga", "2i", 0.0935, 0.0899, 0.7048], ["Ga", "2i", 0.1635, 0.6586, 0.0444], ["Ga", "2i", 0.2259, 0.4576, 0.4614], ["Ga", "2i", 0.2768, 0.0415, 0.0368], ["Ga", "2i", 0.3427, 0.8434, 0.4545], ["Ga", "2i", 0.4102, 0.4113, 0.7969], ["Al", "2i", 0.4709, 0.21, 0.2102], ["O", "2i", 0.0376, 0.3103, 0.5267], ["O", "2i", 0.0516, 0.276, 0.0557], ["O", "2i", 0.1235, 0.8831, 0.618], ["O", "2i", 0.1249, 0.8677, 0.1315], ["O", "2i", 0.197, 0.4721, 0.6954], ["O", "2i", 0.2207, 0.4358, 0.2195], ["O", "2i", 0.2924, 0.0622, 0.2753], ["O", "2i", 0.3099, 0.0189, 0.8047], ["O", "2i", 0.3752, 0.6338, 0.3697], ["O", "2i", 0.3802, 0.6229, 0.878], ["O", "2i", 0.4496, 0.2231, 0.4359], ["O", "2i", 0.4619, 0.1936, 0.9779]], "relaxed_in": "r²SCAN", "starting_structure": "an ordered model of a disordered alloy, made by putting other elements into a structure from the Materials Project or the Crystallography Open Database and relaxing it with the learned potential PET-OMat"}, "ground_state": {"method": "r²SCAN", "program": "our DFT code", "energy_above_hull_meV_per_atom": 2, "magnetic_order": "none"}, "notes_on_the_results": {"notes": ["Charges from +1 to −1 were calculated, in a supercell of 120 atoms whose images lie 9.7 Å apart. There, at one mean-value k-point, away from Γ, VASP relaxed ten defect structures with PBEsol, and then, with r²SCAN, the best at each charge that the defect held. A relaxation stops, often at its first step in the second functional, once it is predicted to gain under 4 meV more in the first or 8 meV in the second, and that gain is counted. One that runs out of steps may have up to 50 meV left. The size correction (after Kumagai and Oba) uses a static permittivity of 9.6 to 12.1 by axis. Of three sites it is on the one that is lowest at a charge of +1, by 0.01 and 0.66 eV in PBEsol. Its other charges were started only there, and on another site its levels may differ. Of the seven sites that Ga has, only three were calculated.", "Aligned by the mean electrostatic potential, HSE06's valence-band top lies 0.85 eV below r²SCAN's, and its conduction-band bottom 0.31 eV above r²SCAN's, whose gap is 3.21 eV with the supercell's settings. Unless it is said below, a deep level stays put while those edges move, so its depth changes by that edge's shift.", "The level (+1/0) is shallow: no deeper state of its electron was found by a search that began in PBEsol, and a hydrogen-like model with a calculated band mass of 0.28 free-electron masses binds it by roughly 0.035 eV.", "At a charge of +1, it has 4 O at 1.65 Å, where Ga had 4 O at 1.83 to 1.87 Å.", "These energies put the crystal 2 meV per atom above its competing phases of other formulas, which is within the functional's error, so it is taken as level with them, which narrows the chemical potentials' range or fixes them.", "At a charge of −1 the extra electrons spread widely from each of the search's usual starting structures that settled in PBEsol, whose conduction band lies too low. So four distorted starting structures were relaxed again at a k-point where that band lies 1.10 eV higher. None gave a settled structure with those electrons localised in the gap. A DX centre isn't ruled out.", "O₂ is taken as no richer than at 1000 K and 1 bar, and all else is at 0 K. With the Fermi level less than 3.15 eV above the valence-band top its energy is below zero, so it would form until it had pushed the Fermi level back.", "Only the nearest neighbours are listed, so longer bonds may be left out. HSE06 often makes so wide a gap too narrow, by a few tenths of an eV or, in the widest, by over 2 eV, so levels may lie further from one edge or both than is given, and one just inside the true gap may be missed. The edges' error also passes into the formation energies of charged states, and of those with a shallow or localised carrier."]}, "run_times": {"this_property": ["Our DFT code, r²SCAN single point (40 atoms, 3×3×3 k-mesh): 16 s on 4 vCPUs (AMD EPYC 9R45).", "Our DFT code, HSE06 single point with band energies (40 atoms, 18 k-points, bands at 1 k-point): 4.1 min on 16 vCPUs (AMD EPYC).", "Our DFT code, r²SCAN single point with band energies (40 atoms, 48 k-points, bands at 4 k-points): 19 s on 16 vCPUs (AMD EPYC).", "Our DFT code, r²SCAN DFPT Γ-point phonons, permittivity and Born charges with their ground state (40 atoms, 3×3×3 k-mesh, further k-points of its own for the field's response): 4.3 min on 16 vCPUs (AMD EPYC).", "pydefect, finite-size charge corrections, 9 runs: 1 to 2 s each on 4 vCPUs (AMD EPYC), summing to 17 s.", "Its runs, timed or not, include those on the perfect crystal, and any on an element, but not those behind its hull of competing phases."]}}